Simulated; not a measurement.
{"formula": "PdCl2", "space_group": "Pnnm", "property": "relaxed structure and formation energy", "method": {"name": "r²SCAN+rVV10", "program": "dft", "known_error": "On crystals of molecules or chains in our tests, it missed measured formation enthalpies by 0.07 eV per atom and volumes by 3% on average. Its competing phases and elements may have used any of our builds. Put on one zero, their energies agreed within 0.13 meV per atom in nine of ten, but about one magnetic run in fifty ended in another state."}, "notes": ["The hull is built from a list of measured and predicted phases of these elements, in the same method. Most of those were relaxed by a learned potential and then loosely by DFT, which in a few left the potential's cell as it was.", "In our tests the cohesive energies of 22 transition metals missed by 0.4 eV per atom on average, and a compound carries its elements' errors in proportion.", "The formation energy is relative to fcc Pd (ferromagnetic in r²SCAN+rVV10, unlike the real metal; the moments lower that metal by about 10 meV per Pd atom) and Cl₂ molecules.", "A real form can lie above another if it is made at high pressure or temperature. DFT can also misrank two forms, as r²SCAN puts rutile above anatase, and hcp Co above bcc."], "caution": "Some of these results are doubtful; see the notes after them.", "values": {"formation_energy_eV_per_atom": -0.675, "energy_above_hull_meV_per_atom": 36, "cohesive_energy_eV_per_atom": 3.03, "band_gap_eV": 0.97, "gap_is_direct": false, "least_direct_gap_eV": 1.44, "density_g_per_cm3": 4.37, "volume_Å3_per_atom": 22.43, "magnetic_order": "none", "dimensions_of_bonding": 1, "is_polar": false, "nearest_neighbours_Å": {"Pd–Cl": 2.32}, "neighbours": {"Pd": "4 Cl at 2.32 Å [PdCl₄ square, angles 86 to 94°]", "Cl": "2 Pd at 2.32 Å (94° apart)"}, "shortest_distances_of_other_pairs_Å": {"Pd–Pd": 3.37}, "lowest_mixture_of_other_formulas": [{"formula": "PdCl3", "space_group": "C2/c", "share_of_atoms": 0.889, "formation_energy_eV_per_atom": -0.661, "structure_is_by_analogy": true}, {"formula": "Pd", "share_of_atoms": 0.111}], "energy_above_that_mixture_meV_per_atom": -88}, "measured": ["Measured at an unlisted temperature: a = 3.810 Å, b = 11.000 Å and c = 3.340 Å (Zeitschrift für Kristallographie 100, 189, 1938; COD 1010447). Cells that old were often given in kX units, and so may be 0.2% too short. The relaxed volume is 3.9% smaller. In the measured cell, the relaxed fractional coordinates put every atom within 0.04 Å of its measured place.", "Measured on PdCl2 (phase not stated): cohesive energy 2.83 eV per atom (heats of formation).", "Measured: density 4 g/cm³ (rhombic).", "Measured: density 4 g/cm³ (orthorhombic, 291 K).", "Measured: formation enthalpy -41.39 kcal/mol (orthorhombic, 298 K).", "Measured: formation enthalpy -189.9 kJ/mol (298 K).", "Measured: formation enthalpy -163 kJ/mol (orthorhombic).", "Measured: volume 23.33 Å³/atom (diffraction)."], "structure": {"cell": {"a": 3.676, "b": 10.851, "c": 3.374}, "sites": [["Pd", "2a", 0, 0, 0], ["Cl", "4g", 0.3323, 0.3654, 0]], "relaxed_in": "r²SCAN+rVV10", "before_relaxation": {"source": "a calculated one from the Materials Project", "space_group": "P2/m", "cell": {"a": 4.37, "b": 3.42, "c": 11.875, "beta": 93.16}, "sites": [["Pd", "1a", 0, 0, 0], ["Pd", "1h", 0.5, 0.5, 0.5], ["Cl", "2m", 0.3663, 0, 0.6214], ["Cl", "2n", 0.057, 0.5, 0.1328]]}}, "notes_on_the_results": {"notes": ["DFT reaches this structure both by itself and after a learned potential has taken the relaxation's first steps. No distortion of lower symmetry was looked for, except any that an order of spins or orbitals brings, so the crystal may be unstable against one.", "The crystal's relaxation began in space group P2/m with 6 atoms in the primitive cell, and ended within 0.03 Å of the higher symmetry of space group Pnnm.", "Through its 4 Cl, Pd shares edges with 2 Pd.", "The strongest bonds, judged by their lengths, form chains, and the shortest contact between those is Cl–Cl at 3.54 Å.", "The crystal lies 36 meV per atom above another structure of this formula, one from the Materials Project in space group P2_1/c. That structure has a formation energy of −0.712 eV per atom and 21.7 Å³ per atom, and is listed with 6 atoms in its primitive cell. On its own mesh of k-points, that structure's gap is 0.8 eV in r²SCAN+rVV10 (a full calculation, which looks between those k-points, may find it up to 1 eV narrower, or closed).", "No moments survive from a start with parallel spins.", "The band gap is indirect, from Γ to a point near k = (0, 0, 0.27). The least direct gap lies at a point near k = (0.43, 0.06, 0.26). Here k is in the reciprocal axes of the conventional cell.", "In our tests on compounds of Rh, Ir, Pd, Pt or Au with oxygen or a halogen, so narrow a gap in r²SCAN+rVV10 was typically 45 to 65% narrower than HSE06's, which may itself be too wide."]}, "run_times": {"relaxation_and_ground_state": ["The learned potential PET-MAD, first guess at the structure, which DFT may not use (6 atoms): 9 s on 4 vCPUs (Intel Xeon).", "r²SCAN+rVV10 single point, 2 runs (6 atoms, 60 k-points, spin-polarised): 7 s each on 4 vCPUs (Intel Xeon).", "r²SCAN+rVV10 relaxation, 4 runs (6 atoms): from 5 s (72 k-points, 2 steps) to 13 s (50 k-points, 5 steps) on 4 vCPUs (Intel Xeon), summing to 34 s.", "r²SCAN+rVV10 relaxation (6 atoms, 300 k-points, 2 steps): 9 s on 16 vCPUs (Intel Xeon).", "r²SCAN+rVV10 single point with band energies, 3 runs (6 atoms, 72 k-points): from 8 s (bands at 15 k-points) to 13 s (bands at 111 k-points) on 4 vCPUs (Intel Xeon), summing to 32 s.", "Together these used 8.3 vCPU-minutes."]}}